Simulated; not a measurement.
{"formula": "Sr5Al2Sb6", "space_group": "Pnma", "property": "point defect", "of": {"defect": "interstitial H"}, "method": {"name": "HSE06 supercell at one k-point, with the atoms held where r²SCAN+rVV10 left them after a search in PBEsol, and corrected for its size", "program": "VASP 6.6.1, with our DFT code for the band gap and the permittivities, and pydefect 0.10.1 for the correction", "known_error": "Hydrogen's levels were 0.09 eV from measured ones on average in eight semiconductors."}, "notes": ["Charges from +1 to −1 were calculated, in a supercell of 52 atoms whose images lie 10.4 Å apart. There, at one mean-value k-point, away from Γ, VASP relaxed eleven defect structures with PBEsol, and then, with r²SCAN+rVV10, the best at each charge that the defect held. A relaxation stops, often at its first step in the second functional, once it is predicted to gain under 4 meV more in the first or 8 meV in the second, and that gain is counted. One that runs out of steps may have up to 50 meV left. The size correction (after Kumagai and Oba) uses a static permittivity of 16 to 21 by axis.", "Only its likeliest places were calculated, so a lower one may have been missed. Only the nearest neighbours are listed, so longer bonds may be left out.", "The remaining notes are on the crystal's structure and ground state.", "Without spin–orbit coupling, a narrow gap in r²SCAN+rVV10 of a compound of Sb, Te, Hg or Tl can be too wide as well as too narrow."], "caution": "Some of these results are doubtful; see the notes after them.", "structure": {"cell": {"a": 12.142, "b": 10.366, "c": 13.404}, "sites": [["Sr", "4c", 0.1618, 0.25, 0.1862], ["Sr", "8d", 0.0804, 0.0257, 0.763], ["Sr", "8d", 0.1688, 0.0212, 0.4648], ["Al", "4c", 0.3114, 0.25, 0.799], ["Al", "4c", 0.4216, 0.25, 0.5665], ["Sb", "4c", 0.1491, 0.25, 0.9359], ["Sb", "4c", 0.3549, 0.25, 0.3779], ["Sb", "4c", 0.4542, 0.25, 0.1213], ["Sb", "4c", 0.5018, 0.25, 0.9095], ["Sb", "8d", 0.1731, 0.5557, 0.1703]], "relaxed_in": "r²SCAN+rVV10", "starting_structure": "a calculated one from the Materials Project"}, "values": {"host_band_gap_eV": 1.29, "stable_charges": null, "transition_levels": [{"charges": "+1/-1", "above_valence_band_eV": null, "below_conduction_band_eV": null}]}, "ground_state": {"method": "r²SCAN+rVV10", "program": "our DFT code", "energy_above_hull_meV_per_atom": 0, "magnetic_order": "none"}, "notes_on_the_results": {"notes": ["VASP then ran HSE06 on two of the defect's structures and on the perfect cell, with the atoms held. Those are the states that were stable in r²SCAN or might become so, and the hybrid hasn't tested any other charge. The valence-band top is the perfect cell's highest level, moved by r²SCAN's step from its k-point to the true top, and the gap of 1.3 eV is HSE06's by our DFT code. These values leave out spin–orbit coupling, which narrows the ground state's gap by 0.07 eV.", "As the Fermi level rises through the gap, the defect's charge seems to go from +1 to −1. (+1/−1) isn't settled: at a charge of 0, the search for a trapped hole found only one that has at most a quarter of its orbital on any one atom, and whose depth this method can't give. Whatever that state's energy, the charges +1 and −1 cross 0.43 eV above the valence-band top and 0.86 eV below the conduction-band bottom, so the acceptor level is at least that deep. The charge of +1 may not be stable at all, since the state at a charge of 0 may lie lower.", "Counting from the valence-band top, the study from r²SCAN+rVV10's energies, in the same gap, has (+1/−1) unsettled at 0.37 eV.", "At a charge of +1, it has 1 Sb at 1.77 Å. At a charge of −1, it has 3 Sr at 2.27 to 2.34 Å.", "Another form of this crystal is 2 meV per atom lower, so this one may be unstable to a distortion that this supercell can't hold."]}, "run_times": {"this_property": ["Our DFT code, r²SCAN single point, 2 runs (52 atoms): 15 s (8 k-points) and 30 s (24 k-points) on 16 vCPUs (AMD EPYC).", "Our DFT code, r²SCAN single point with band energies, 4 runs (52 atoms): from 29 s (3×3×3 k-mesh, bands at 4 k-points) to 73 s (8 k-points, bands at 43 k-points) on 16 vCPUs (AMD EPYC), summing to 3.2 min.", "Our DFT code, HSE06 single point with band energies (52 atoms, 4 k-points, bands at 2 k-points): 38 min on 32 vCPUs (AMD EPYC).", "Our DFT code, r²SCAN DFPT Γ-point phonons, permittivity and Born charges with their ground state (52 atoms, 3×3×3 k-mesh, further k-points of its own for the field's response): 17 min on 16 vCPUs (AMD EPYC).", "pydefect, finite-size charge corrections, 26 runs: 2 to 4 s each on 4 vCPUs (AMD EPYC), summing to 78 s.", "Its runs, timed or not, include those on the perfect crystal, and the semilocal search for the defect's structures."]}}